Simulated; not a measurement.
{"formula": "Y8CSe3S4", "space_group": "R-3m", "property": "optical response and colour of a metal", "method": {"name": "r²SCAN", "program": "dft", "known_error": "In our tests on 21 metals, its reflectance near 633 nm missed the measured one by 4 percentage points in the median, but by 19 to 28 in copper, TiN and AuAl₂, and in an earlier test by 38 in VN."}, "notes": ["The spectrum is that of independent particles, without local fields or spin–orbit coupling. The free electrons' damping isn't calculated, but taken as 0.1 eV. The transitions between bands are smeared by 0.1 eV, and their lifetimes, which would smooth peaks and dips, are left out.", "A reflectance is a flat surface's at normal incidence, and the colour is that of its mirror reflection in daylight. They and ε are means over polarisations. The film is free-standing and has that mean ε, and the sunlight is AM1.5G. The sphere is far smaller than the wavelength, and a value for a range is a mean over photon energy.", "The lowest plasmon is taken as the first energy at which ε₁ rises through zero with an ε₂ under 2, or under 5 if that zero is sharp. The strongest peak of energy loss can lie far higher. Over 8 eV ε₁ often grazes zero, so the plasmon can be many eV wide, and another zero could have counted. Its energy hasn't been tested against measurement."], "values": {"unscreened_plasma_energy_of_free_electrons_eV": 3.35, "polarisation_of_plasmon_and_onset": "none, as they are those of the mean ε", "lowest_plasmon_eV": 17.38, "interband_onset_eV": null, "reflectance_percent": {"450 nm": 22, "550 nm": 29, "633 nm": 47, "650 nm": 50}, "permittivity_at_633_nm": {"ε1": -2.7, "ε2": 4.2}, "interband_ε2": {"0.5 eV": 42, "0.75 eV": 31, "1 eV": 25, "1.25 eV": 14, "1.5 eV": 7.2, "2 eV": 3.9, "3 eV": 2.8, "5 eV": 5.5}, "plasmonic_quality_−ε1/ε2_at_633_nm": 0.65, "colour_CIELAB": {"L*": 63, "a*": 15, "b*": 17, "C*": 23}, "sunlight_absorbed_by_an_opaque_piece_percent": 48, "daylight_through_a_10_nm_film_percent": 69, "width_of_hyperbolic_range_eV": 0.0, "absorption_of_a_small_sphere_in_water_um2_per_um3": {"400 to 700 nm": 34, "700 to 1350 nm": 11}, "mean_interband_ε2_from_800_to_2500_nm": 22}, "structure": {"cell": {"a": 7.93, "c": 19.172}, "sites": [["Y", "6c", 0, 0, 0.2431], ["Y", "18h", 0.149, 0.851, 0.0795], ["C", "3a", 0, 0, 0], ["Se", "9e", 0.5, 0, 0], ["S", "3b", 0, 0, 0.5], ["S", "9d", 0.5, 0, 0.5]], "relaxed_in": "r²SCAN", "starting_structure": "a calculated one from the Alexandria database"}, "ground_state": {"method": "r²SCAN", "program": "dft", "energy_above_hull_meV_per_atom": 26, "magnetic_order": "none"}, "notes_on_the_results": {"notes": ["The free electrons' plasma energy is 3.35 eV (3.3 across c and 3.4 along c). The mean ε₁ first rises through zero at 2.29 eV, but with an ε₂ of 3.2 that is too damped to count as a plasmon. With such a loss a zero counts only if its width is under a fifth of its energy, and this one's width is 0.74 eV. The lowest zero that is sharp, or has little loss, is the plasmon at 17.38 eV.", "Up to 8 eV, the mean ε₂ of the transitions between bands has local peaks of 4.2 at 2.6 eV and 7.9 at 5.8 eV. It is already over 1 at 0.3 eV, the lowest energy that is looked at, so no onset is given. A clear window, in which it stays under 1 just above the plasmon, is looked for only where the plasmon lies under 5 eV.", "At 633 nm, depending on the polarisation, it reflects 44% across c and 54% along c, a contrast of 10 points.", "Between 0.5 and 5 eV, a small sphere of it in water absorbs with its most prominent peak at 2.01 eV, where its cross-section for each volume is 47 μm² per μm³ and ε is −3.4 + 4.3i for the polarisation that absorbs most. The sphere's plasmon needs ε₁ near −3.5 and a small ε₂.", "From 2.22 eV to 2.40 eV, ε₁ is negative for one polarisation and positive for another. But to count as hyperbolic it has to be larger in size than ε₂ in both, and no such range is 0.05 eV wide. Within that stretch it comes nearest at 2.33 eV, where ε is 0.94 + 3.5i across c and −0.75 + 2.7i along c."]}, "run_times": {"this_property": ["r²SCAN single point with independent-particle optics (16 atoms, 6×6×6 k-mesh, 223 bands, k·p interpolation between the k-points): 2.5 min on 4 vCPUs (AMD EPYC)."]}}